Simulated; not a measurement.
{"formula": "NpPo", "space_group": "R-3m", "property": "plasma frequency and Fermi velocity", "method": {"name": "r²SCAN+rVV10", "program": "The DFT code and BoltzTraP2 26.3.1", "known_error": "In our tests on 28 metals, its plasma frequencies missed the measured ones by 13% in the median and were mostly too high, most of all in the magnets Fe and FeSn, at 1.7 and 2.6 times the measured."}, "notes": ["BoltzTraP2 interpolated the bands from 169 irreducible k-points. The sums over the Fermi surface are at 300 K, without spin–orbit coupling. The plasma frequency is Drude's, unscreened. All electrons are taken to have one mean free path λ, which isn't calculated. Correlations that make electrons heavier are left out.", "In reality an actinide's 5f bands are much changed by spin–orbit coupling and by correlation, which are left out, so these figures are only a rough guide wherever those bands reach the Fermi level.", "These are the figures of the magnetic order that is given, and can change much with that order.", "The remaining notes are on the crystal's structure and ground state.", "Three compounds that might be among its lowest competing phases, Np₅Po₃ (structure by analogy, space group P6_3/mcm, with 16 atoms in its primitive cell), Np₃Po₄ (structure by analogy, space group I-43d, with 14 atoms in its primitive cell) and Np₂Po₃ (structure by analogy, space group I-42d, with 40 atoms in its primitive cell), went uncalculated, so the energy above the hull may be too low.", "Nearly all the compounds of Po from which the hull is built are copies of like elements' compounds, so a missing competing phase is likelier than usual.", "A partly filled 5f shell has several states in r²SCAN, and a calculation can end in one that is up to 0.1 eV per atom above the lowest, with another gap and another ranking of the magnetic orders. In our tests, r²SCAN's volumes for metals with moments on uranium, plutonium or americium ran from 6% too small to 15% too large. An order of the 5f electrons can distort a crystal far more here than it really does: in our tests it strained a cubic one by 3.5%.", "The ground state's moments on neptunium are the spins alone, without the orbital moments that spin–orbit coupling brings. The real moments on neptunium, and their order, may be quite different, and in many such metals they vanish.", "DFT can miss strong correlation in the 5f bands of neptunium, so the real states at the Fermi level may be quite different.", "r²SCAN+rVV10 can give a metal moments that are too large, or that the real one lacks, and can choose the wrong order."], "structure": {"cell": {"a": 4.46, "c": 11.658}, "sites": [["Np", "3a", 0, 0, 0], ["Po", "3b", 0, 0, 0.5]], "relaxed_in": "r²SCAN+rVV10", "starting_structure": "a guess, made by putting other elements into another crystal's structure, with its cell estimated from like compounds, by learned potentials and a fit to DFT's volumes"}, "values": {"plasma_frequency_eV": 2.48, "rms_fermi_velocity_1e5_m_per_s": 2.97, "resistivity_times_mean_free_path_1e-16_ohm_m2": 25.4, "lowest_plasma_frequency_eV": 2.29, "highest_plasma_frequency_eV": 2.57, "resistivity_times_mean_free_path_along_best_axis_1e-16_ohm_m2": 24.5, "resistivity_times_mean_free_path_along_worst_axis_1e-16_ohm_m2": 27.6}, "ground_state": {"method": "r²SCAN+rVV10", "program": "dft", "energy_above_hull_meV_per_atom": 11, "magnetic_order": "antiferromagnetic"}, "notes_on_the_results": {"notes": ["The plasma frequency is 2.57 eV in the ab plane and 2.29 along c, with a root mean square of 2.48. On their own k-mesh, these sums have 0.89 states per eV and atom at the Fermi level.", "The resistivity times λ is 24.5 × 10⁻¹⁶ Ω m² in the ab plane and 27.6 along c, with a harmonic mean of 25.4.", "The remaining notes are on the crystal's structure and ground state.", "The crystal's relaxation began in space group Fm-3m with 2 atoms in the primitive cell, and didn't keep that symmetry."]}, "run_times": {"this_property": ["r²SCAN+rVV10 single point with band energies, 3 runs (4 atoms, 1,728 k-points, spin-polarised): from 49 s (bands at 169 k-points) to 63 s (bands at 320 k-points) on 16 vCPUs (Intel Xeon), summing to 2.7 min.", "BoltzTraP2, band interpolation and Boltzmann transport, 2 runs (4 atoms, 8 bands): 4 s (66 irreducible k-points) and 5 s (169 irreducible k-points) on 4 vCPUs (AMD EPYC).", "Together these used 44 vCPU-minutes."]}}